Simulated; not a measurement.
{"material": "amorphous Hf₄₈Zr₃₁Ta₁₁Al₁₀ oxide", "family": "amorphous high-κ oxides", "design": {"base": "Hf", "second": "Ta", "second_percent": 11, "third": "Al", "third_percent": 10, "fourth": "Zr", "fourth_percent": 31, "nitrogen": 0}, "nominal_atomic_percent": {"Al": 3.33, "Hf": 15.97, "O": 66.72, "Ta": 3.66, "Zr": 10.32}, "method": "One cell of this glass, which learned potentials quenched from the melt and DFT then relaxed. One cell's values scatter about the glass's. Springs kept the hot anions from pairing. So fast a quench leaves more disorder than a real glass has, and the composition may really crystallise or unmix. VASP then calculated the cells in r²SCAN+rVV10 at one k-point, without spin. A cell counts as relaxed if no force is over 0.15 eV/Å. A learned potential proposes how the ions follow a strain or a field, and directions in which it slides are pinned. That can leave one cell's modulus a fifth too high. The moduli are Voigt's averages, an upper bound. Neighbours are counted within 1.32 times the cation's usual distance to its three nearest anions, and their means are over the cations. The mean bond length averages each kind of bond's median. The formation energy is from the elements' crystals and molecules, whose runs had their own cutoff and k-meshes, with no correction. The electrons' responses are plain r²SCAN's. The spectrum is of independent electrons on a finer mesh, with the empty bands raised by HSE06's shift. Tauc's line is fitted where α is 30,000 to 200,000 per cm, and no gap is given where it ends well below the cells' lowest transitions. The index is at 633 nm, from ε∞ in a finite field, with that spectrum's dispersion.", "check_against_measurements": {"summary": "Against measurements on dense films and bulk glasses of oxides and oxynitrides, this method's mean error, and its root-mean-square error in a change, were: density 1% low and 5% (45 cases); Young's modulus 18% low and 21% (29 cases); index 1% high and 3% (34 cases); dielectric constant κ 3% low and 37% (76 cases); Tauc gap 13% low and 23% (31 cases, and 1 with no value). Over amorphous materials of all sorts, they were 1% high and 2% for 50 bond lengths, and 1% high and 13% for 53 coordination numbers. No formation energy or thermal conductivity was compared.", "properties": {"density": {"bar": "met", "least_change_taken_as_resolved": "12%"}, "Young's modulus": {"bar": "missed, with an error in a change of 21% (23% among films), against a bar of 11% and 64% for predicting no change", "least_change_taken_as_resolved": "26%"}, "refractive index": {"bar": "missed, with an error in a change of 4.1% among films, against a bar of 3.5% and 19% for predicting no change", "least_change_taken_as_resolved": "7%"}, "dielectric constant κ": {"bar": "missed, with an error in a change of 37% (45% among films), against a bar of 15% and 90% for predicting no change", "least_change_taken_as_resolved": "57%"}, "Tauc gap": {"bar": "missed, with an error in a change of 23%, against a bar of 9% and 39% for predicting no change", "least_change_taken_as_resolved": "26%"}, "mean bond length": {"bar": "missed, with an error in a change of 2.7% among films, against a bar of 2% and 22% for predicting no change", "least_change_taken_as_resolved": "4%"}, "mean coordination number": {"bar": "missed, with an error in a change of 13% (15% among films), against a bar of 10% and 69% for predicting no change", "least_change_taken_as_resolved": "17%"}}}, "known_limit": "In the comparison with measurements, five of nine films with much La or Zr had a calculated κ of 1.6 to 1.8 times the measured one, though two of LaLuO₃ had a third too little. So a rise in κ that comes from adding either may not be real.", "atoms_in_the_cell": {"Al": 4, "Hf": 16, "O": 68, "Ta": 4, "Zr": 10}, "density_g_per_cm3": 7.361, "youngs_modulus_gpa": 130.485, "mean_coordination": 6.0, "mean_bond_length_angstrom": 2.065, "formation_energy_ev_per_atom": -3.56, "static_dielectric_constant": 15.607, "refractive_index": 2.058, "tauc_gap_ev": 5.151, "bulk_modulus_gpa": 111.351, "shear_modulus_gpa": 50.006, "electronic_dielectric_constant": 4.106, "hse06_gap_between_levels_at_gamma_ev": 5.126, "failures": [], "structure_from_the_learned_potential": {"cubic_cell_side_angstrom": 10.903, "positions_angstrom": {"Al": [[6.716, 6.326, 5.291], [10.411, 8.274, 1.516], [3.414, 0.896, 3.308], [0.698, 6.76, 6.143]], "Hf": [[4.254, 8.211, 9.682], [8.797, 2.961, 2.065], [0.159, 2.035, 4.319], [3.413, 5.741, 7.656], [6.424, 5.979, 9.299], [6.285, 0.382, 5.444], [8.436, 3.086, 5.965], [0.008, 4.086, 7.935], [1.757, 9.615, 7.782], [8.606, 10.8, 2.714], [7.843, 2.735, 9.427], [7.458, 8.969, 7.822], [0.653, 4.969, 1.761], [5.442, 0.524, 0.876], [9.965, 0.302, 10.23], [5.629, 2.826, 3.128]], "O": [[10.464, 5.374, 9.533], [8.197, 1.076, 6.116], [1.835, 2.655, 5.364], [0.54, 7.673, 7.739], [0.018, 10.252, 8.68], [1.031, 0.753, 10.877], [8.867, 3.776, 7.956], [6.881, 10.088, 1.667], [4.625, 1.668, 6.425], [9.763, 9.042, 3.118], [10.062, 1.378, 2.534], [2.382, 6.283, 5.764], [2.757, 5.462, 2.624], [7.111, 4.72, 5.889], [7.484, 7.583, 6.255], [6.501, 7.01, 0.186], [7.355, 1.554, 2.524], [10.68, 5.312, 6.436], [3.49, 8.04, 0.771], [8.311, 9.762, 9.489], [8.7, 7.563, 1.281], [4.902, 4.258, 4.485], [1.153, 0.396, 6.719], [1.624, 3.849, 0.393], [6.472, 2.609, 7.81], [5.942, 7.89, 8.541], [1.989, 9.078, 5.761], [2.449, 9.177, 9.689], [9.317, 10.08, 0.887], [3.74, 2.601, 8.748], [7.585, 10.032, 4.367], [1.794, 0.49, 3.815], [3.439, 2.667, 3.234], [9.127, 9.419, 6.713], [10.403, 2.445, 6.312], [6.453, 1.289, 10.097], [5.117, 0.833, 3.788], [4.881, 9.631, 5.48], [3.686, 10.737, 1.909], [3.425, 7.945, 7.615], [9.522, 4.804, 1.632], [7.219, 4.447, 10.256], [9.256, 3.163, 4.133], [3.505, 3.992, 6.48], [1.012, 9.424, 1.926], [7.084, 4.146, 2.43], [3.333, 0.023, 7.9], [10.771, 7.826, 5.02], [1.152, 2.427, 8.578], [5.448, 6.572, 2.496], [1.815, 5.021, 8.337], [4.29, 6.207, 9.591], [7.742, 6.764, 3.865], [0.509, 6.874, 1.983], [5.015, 6.778, 5.478], [5.475, 9.66, 10.429], [3.179, 8.212, 3.694], [9.173, 1.266, 8.653], [6.576, 2.477, 5.066], [6.296, 10.58, 7.444], [9.053, 2.132, 0.133], [5.077, 2.391, 1.291], [8.357, 7.132, 8.892], [3.729, 0.748, 10.489], [10.333, 0.025, 4.759], [0.863, 3.826, 3.392], [10.719, 8.116, 10.595], [5.418, 5.034, 7.725]], "Ta": [[3.79, 8.204, 5.604], [5.432, 3.585, 6.371], [10.243, 7.135, 9.149], [3.708, 7.047, 2.332]], "Zr": [[0.816, 9.588, 4.02], [7.477, 8.887, 0.194], [7.475, 6.07, 1.915], [2.303, 10.138, 0.571], [5.082, 0.996, 8.604], [2.567, 1.856, 7.074], [2.329, 2.369, 10.244], [9.99, 0.388, 6.974], [8.806, 8.401, 4.893], [2.785, 4.186, 4.403]]}}, "structure_relaxed_by_dft": {"cubic_cell_side_angstrom": 10.866, "positions_angstrom": {"Al": [[6.678, 6.291, 5.253], [10.388, 8.256, 1.498], [3.397, 0.884, 3.303], [0.689, 6.726, 6.116]], "Hf": [[4.244, 8.194, 9.645], [8.752, 2.965, 2.063], [0.154, 2.02, 4.307], [3.415, 5.724, 7.641], [6.412, 5.956, 9.27], [6.267, 0.385, 5.42], [8.398, 3.08, 5.959], [0.012, 4.053, 7.907], [1.743, 9.579, 7.752], [8.58, 10.766, 2.704], [7.82, 2.733, 9.404], [7.435, 8.928, 7.776], [0.656, 4.967, 1.761], [5.443, 0.529, 0.92], [9.946, 0.33, 10.205], [5.585, 2.838, 3.116]], "O": [[10.436, 5.354, 9.515], [8.157, 1.068, 6.104], [1.796, 2.665, 5.379], [0.554, 7.642, 7.697], [0.016, 10.219, 8.656], [1.04, 0.778, 10.844], [8.828, 3.797, 7.946], [6.861, 10.02, 1.675], [4.62, 1.647, 6.388], [9.725, 9.007, 3.094], [10.021, 1.376, 2.515], [2.372, 6.254, 5.741], [2.736, 5.419, 2.619], [7.088, 4.701, 5.862], [7.451, 7.534, 6.23], [6.452, 7.005, 0.182], [7.293, 1.538, 2.445], [10.626, 5.284, 6.409], [3.477, 8.035, 0.751], [8.291, 9.741, 9.435], [8.691, 7.529, 1.247], [4.871, 4.259, 4.486], [1.146, 0.388, 6.677], [1.631, 3.862, 0.398], [6.469, 2.583, 7.782], [5.924, 7.854, 8.51], [1.978, 9.042, 5.737], [2.433, 9.144, 9.647], [9.293, 10.042, 0.876], [3.764, 2.585, 8.722], [7.563, 9.999, 4.352], [1.779, 0.495, 3.817], [3.416, 2.647, 3.264], [9.107, 9.361, 6.683], [10.355, 2.436, 6.31], [6.442, 1.305, 10.105], [5.111, 0.821, 3.748], [4.883, 9.597, 5.464], [3.676, 10.687, 1.915], [3.418, 7.922, 7.588], [9.49, 4.8, 1.635], [7.213, 4.448, 10.266], [9.207, 3.123, 4.12], [3.49, 3.964, 6.483], [1.005, 9.417, 1.914], [7.042, 4.137, 2.424], [3.326, 0.009, 7.879], [10.735, 7.779, 4.981], [1.172, 2.412, 8.556], [5.406, 6.552, 2.492], [1.804, 5.009, 8.305], [4.276, 6.184, 9.559], [7.703, 6.739, 3.835], [0.558, 6.881, 1.989], [4.981, 6.731, 5.486], [5.467, 9.676, 10.359], [3.162, 8.187, 3.674], [9.155, 1.292, 8.626], [6.555, 2.47, 5.028], [6.283, 10.542, 7.419], [9.037, 2.139, 0.137], [4.991, 2.399, 1.281], [8.318, 7.111, 8.874], [3.726, 0.731, 10.463], [10.275, 0.024, 4.729], [0.839, 3.809, 3.387], [10.724, 8.09, 10.558], [5.418, 5.012, 7.705]], "Ta": [[3.774, 8.177, 5.579], [5.412, 3.559, 6.358], [10.217, 7.112, 9.114], [3.666, 7.018, 2.304]], "Zr": [[0.81, 9.543, 3.997], [7.463, 8.863, 0.174], [7.438, 6.052, 1.874], [2.305, 10.113, 0.555], [5.082, 0.948, 8.611], [2.576, 1.833, 7.054], [2.365, 2.38, 10.23], [9.948, 0.382, 6.951], [8.77, 8.353, 4.86], [2.748, 4.182, 4.407]]}}, "run_times": ["melt and quench on the learned potential PET-MAD-S 1.6 (with VASP's single points, to correct its pressure), 6 runs (97 to 102 atoms): 5,902 to 11,372 s each on 4 vCPUs (AMD EPYC).", "r²SCAN+rVV10 relaxation in VASP, 6 runs (97 to 102 atoms): 304 to 924 s each on 16 vCPUs (AMD EPYC, Intel Xeon).", "r²SCAN response to a field in VASP, 4 runs (97 to 102 atoms): 861 to 1,889 s each on 16 vCPUs (AMD EPYC, Intel Xeon).", "r²SCAN+rVV10 force constants in VASP, 4 runs (97 to 102 atoms): 627 to 899 s each on 16 vCPUs (AMD EPYC, Intel Xeon).", "r²SCAN+rVV10 elastic constants in VASP, 6 runs (97 to 102 atoms): 702 to 1,157 s each on 16 vCPUs (AMD EPYC, Intel Xeon).", "HSE06 levels in VASP, 4 runs (97 to 102 atoms): 186 to 366 s each on 16 vCPUs (AMD EPYC, Intel Xeon).", "r²SCAN optical spectrum in VASP, 4 runs (97 to 102 atoms): 479 to 692 s each on 16 vCPUs (AMD EPYC, Intel Xeon)."]}